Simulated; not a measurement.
{"formula": "Ni2HfSb", "space_group": "P6_3/mmc", "property": "Raman spectrum", "method": {"name": "harmonic modes at Γ, from force constants by perturbation theory in r²SCAN", "program": "The DFT code, with our own scripts for the modes and their symmetries", "known_error": "In our tests on 8 metals, half of 23 measured Raman lines were met within 2.1%, but three were 13 to 15% off."}, "notes": ["Only a few kinds of bond are examined in naming a mode's motion, so it may also stretch others.", "The lines' areas aren't calculated.", "The k-points can move a metal's low modes far: in our tests a denser mesh raised one by half in one metal, and made a large imaginary one real in another.", "The values leave out spin–orbit coupling."], "caution": "Some of these results are doubtful; see the notes after them.", "values": {"lines_allowed_by_symmetry": 4, "strongest_line_cm-1": null, "strongest_line_percent_of_area": null, "strongest_line_efficiency_1e-9_per_cm_per_sr": null, "total_efficiency_1e-9_per_cm_per_sr": null, "lines": [{"frequency_cm-1": 98, "symmetry": "E2g", "kinetic_energy_and_motion": "Hf 88%"}, {"frequency_cm-1": 167, "symmetry": "E1g", "kinetic_energy_and_motion": "Ni 100%; stretches Ni–Sb"}, {"frequency_cm-1": 179, "symmetry": "E2g", "kinetic_energy_and_motion": "Ni 88%; stretches Ni–Sb"}, {"frequency_cm-1": 209, "symmetry": "A1g", "kinetic_energy_and_motion": "Ni 100%"}], "optical_modes_by_where_symmetry_allows_them": {"Raman": "A1g + E1g + 2E2g", "infrared": "2A2u + 2E1u", "neither Raman nor infrared": "2B1g + 2B2u + 2E2u"}}, "structure": {"cell": {"a": 4.178, "c": 8.232}, "sites": [["Ni", "4f", "1/3", "2/3", 0.5966], ["Hf", "2c", "1/3", "2/3", 0.25], ["Sb", "2a", 0, 0, 0]], "relaxed_in": "r²SCAN", "starting_structure": "a calculated one from the Materials Project"}, "ground_state": {"method": "r²SCAN", "program": "dft", "energy_above_hull_meV_per_atom": 50, "magnetic_order": "none"}, "notes_on_the_results": {"notes": ["In r²SCAN the crystal has no gap, so any laser would be in resonance.", "A separate calculation of its harmonic spectrum, by frozen waves, found no imaginary mode at its own wavevectors.", "The remaining notes are on the crystal's structure and ground state.", "Learned potentials relaxed some other structures of this formula and put them higher, and DFT didn't calculate them, so one may still be lower."]}, "run_times": {"this_property": ["r²SCAN DFPT Γ-point phonons with their ground state (8 atoms, 864 k-points): 11 min on 16 vCPUs (Intel Xeon)."]}}